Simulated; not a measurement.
{"formula": "La3Ta2N5S2", "space_group": "I4/mmm", "property": "large polarons", "method": {"name": "r²SCAN, by Fröhlich's model and Feynman's solution of it, from the band masses, the Born charges and the vibrations at Γ", "program": "dft", "known_error": "In our tests on six simple semiconductors and halides, the electrons' coupling lay within 20% of the value that follows from measurements in five (listed by Devreese, arXiv:cond-mat/0004497) and was half of it in CuCl (whose measured phonon we took from memory), and holes, edges of d or f bands and compounds of Pb, Bi or Po weren't tested."}, "notes": ["The values leave out spin–orbit coupling."], "caution": "Some of these results are doubtful; see the notes after them.", "structure": {"cell": {"a": 4.097, "c": 23.23}, "sites": [["La", "2a", 0, 0, 0], ["La", "4e", 0, 0, 0.1664], ["Ta", "4e", 0, 0, 0.416], ["N", "2b", 0, 0, 0.5], ["N", "8g", 0, 0.5, 0.0921], ["S", "4e", 0, 0, 0.298]], "relaxed_in": "r²SCAN", "starting_structure": "a calculated one from the Alexandria database"}, "values": {"electron_frohlich_coupling": null, "electron_polaron_binding_meV": null, "electron_polaron_mass_m_e": null, "hole_frohlich_coupling": null, "hole_polaron_binding_meV": null, "hole_polaron_mass_m_e": null, "mean_longitudinal_polar_phonon_meV": null}, "ground_state": {"method": "r²SCAN", "program": "dft", "energy_above_hull_meV_per_atom": 0, "magnetic_order": "none"}, "notes_on_the_results": {"notes": ["A vibration at Γ is imaginary, at 155i cm⁻¹, so the crystal would distort. That vibration's kinetic energy is 76% N and 13% Ta. The model can't be solved with that vibration. ε∞, which doesn't depend on the vibrations, is 10.34.", "The remaining notes are on the crystal's structure and ground state.", "At its size, the gap in r²SCAN is typically 20 to 40% too narrow, by our tests, and can be under half the real one."]}, "run_times": {"this_property": ["r²SCAN DFPT Γ-point phonons, permittivity and Born charges with their ground state (12 atoms, 243 k-points, further k-points of its own for the field's response): 90 s on 16 vCPUs (Intel Xeon).", "r²SCAN single point with band energies, 4 runs (12 atoms, 128 k-points): from 7 s (bands at 3 k-points) to 13 s (bands at 49 k-points) on 4 vCPUs (Intel Xeon), summing to 38 s.", "Together these used 27 vCPU-minutes."]}}